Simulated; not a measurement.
{"formula": "Pt5Cu3", "space_group": "R-3m", "property": "optical response and colour of a metal", "method": {"name": "r²SCAN", "program": "dft", "known_error": "In our tests on 21 metals, its reflectance near 633 nm missed the measured one by 4 percentage points in the median, but by 19 to 28 in copper, TiN and AuAl₂, and in an earlier test by 38 in VN."}, "notes": ["The spectrum is that of independent particles, without local fields or spin–orbit coupling. The free electrons' damping isn't calculated, but taken as 0.1 eV. The transitions between bands are smeared by 0.1 eV, and their lifetimes, which would smooth peaks and dips, are left out.", "A reflectance is a flat surface's at normal incidence, and the colour is that of its mirror reflection in daylight. They and ε are means over polarisations. The film is free-standing and has that mean ε, and the sunlight is AM1.5G. The sphere is far smaller than the wavelength, and a value for a range is a mean over photon energy.", "r²SCAN puts the filled d bands of Cu too high, so any transitions from them begin too low, in a true metal by some tenths of an eV.", "The lowest plasmon is taken as the first energy at which ε₁ rises through zero with an ε₂ under 2, or under 5 if that zero is sharp. The strongest peak of energy loss can lie far higher. Over 8 eV ε₁ often grazes zero, so the plasmon can be many eV wide, and another zero could have counted. Its energy hasn't been tested against measurement."], "structure": {"cell": {"a": 5.436, "c": 13.194}, "sites": [["Pt", "3a", 0, 0, 0], ["Pt", "3b", 0, 0, 0.5], ["Pt", "9d", 0.5, 0, 0.5], ["Cu", "9e", 0.5, 0, 0]], "relaxed_in": "r²SCAN", "starting_structure": "a calculated one from the Alexandria database"}, "values": {"unscreened_plasma_energy_of_free_electrons_eV": 6.71, "least_unscreened_plasma_energy_over_polarisations_eV": 5.71, "polarisation_of_plasmon_and_onset": "across c", "lowest_plasmon_eV": 21.54, "interband_onset_eV": null, "reflectance_percent": {"450 nm": 62, "550 nm": 69, "633 nm": 73, "650 nm": 74}, "permittivity_at_633_nm": {"ε1": -16, "ε2": 17}, "interband_ε2": {"0.5 eV": 105, "0.75 eV": 53, "1 eV": 40, "1.25 eV": 30, "1.5 eV": 24, "2 eV": 16, "3 eV": 10, "5 eV": 4.9}, "plasmonic_quality_−ε1/ε2_at_633_nm": 0.95, "colour_CIELAB": {"L*": 87, "a*": 1, "b*": 5, "C*": 5}, "sunlight_absorbed_by_an_opaque_piece_percent": 24, "daylight_through_a_10_nm_film_percent": 24, "width_of_hyperbolic_range_eV": 0.0, "absorption_of_a_small_sphere_in_water_um2_per_um3": {"400 to 700 nm": 16, "700 to 1350 nm": 2.7}, "mean_interband_ε2_from_800_to_2500_nm": 44}, "ground_state": {"method": "r²SCAN", "program": "dft", "energy_above_hull_meV_per_atom": 2, "magnetic_order": "none"}, "notes_on_the_results": {"notes": ["The DFT code found the electrons' ground state again for the spectrum, with its own PAW datasets, at the structure that an earlier build had relaxed. The spectrum's ε₁ includes, at each photon energy, the part from the empty bands above those that are summed, and from the atoms' cores where their datasets allow that.", "The free electrons' plasma energy is 6.71 eV (7.2 across c and 5.7 along c). The plasmon is given for light polarised across c, where the crystal conducts best. That polarisation's ε₁ first rises through zero at 5.89 eV, but with an ε₂ of 4.2 that is too damped to count as a plasmon. With such a loss a zero counts only if its width is under a fifth of its energy, and this one's width is 4.30 eV. The lowest zero that is sharp, or has little loss, is the plasmon at 21.54 eV.", "For light polarised across c, the ε₂ of the transitions between bands is already over 1 at 0.3 eV, the lowest energy that is looked at, so no onset is given. A clear window, in which it stays under 1 just above the plasmon, is looked for only where the plasmon lies under 5 eV.", "At 633 nm, depending on the polarisation, it reflects 74% across c and 71% along c, a contrast of 2 points by the unrounded values.", "The absorption of a small sphere of it in water has no strong, clear peak between 0.5 and 5 eV, but rises to 94 μm² per μm³ by 5 eV. The sphere's plasmon needs ε₁ near −3.5 and a small ε₂.", "From 6.73 eV to 7.17 eV, ε₁ is negative for one polarisation and positive for another, and that is the widest of several such stretches. But to count as hyperbolic it has to be larger in size than ε₂ in both, and no such range is 0.05 eV wide. Within that stretch it comes nearest at 7.04 eV, where ε is 0.34 + 4.8i across c and −0.11 + 4.5i along c."]}, "run_times": {"this_property": ["r²SCAN single point with independent-particle optics (8 atoms, 8×8×8 k-mesh, 62 empty bands, k·p interpolation between the k-points): 22 s on 16 vCPUs (Intel Xeon)."]}}